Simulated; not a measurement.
{"material": "amorphous Ti₀.₈Tm₀.₂O₁.₉ on 4H-SiC", "family": "amorphous insulators on GaN and silicon carbide", "design": {"channel": "4H-SiC", "host": "Ti", "guest": "Tm", "share": 0.2, "nitrogen": 0}, "what": "one periodic stack of amorphous Ti₀.₈Tm₀.₂O₁.₉ and 4H-SiC(0001), with two interfaces", "formula": "Ti24Tm6C120H24O69Si120", "method": "Quenched from the melt with the learned potential PET-MAD, and partly relaxed in r²SCAN (our DFT code) with the channel's inner planes held. The barriers use this stack's line-up, HSE06 edges for the channel, and dielectric-dependent PBE0 edges for the vibrating glass. The channel is two mirrored halves, whose backs are capped with hydrogen and face each other across a gap.", "check_against_measurements": {"summary": "Barriers for holes were compared with 18 photoemission values from three groups, mostly of simple oxides on GaN. A change of insulator within one group's values was 0.63 eV off, against 1.03 eV for predicting no change, but among the metal oxides alone it was hardly better than predicting no change. Barriers for electrons failed the same check (1.6 eV off, no better than no change), and oxynitrides, the interface's own dipole and the other properties are unchecked.", "properties": {"barrier for holes": {"bar": "missed, with an error in a change of 0.63 eV, where 0.5 was allowed and predicting no change gives 1.03", "least_change_taken_as_resolved": "0.65 eV"}}, "failed": {"barrier for electrons": "an error in a change of 1.63 eV, against a bar of 0.50 and 1.60 for predicting no change"}}, "known_limit": "Against 12 measured cases on GaN and SiC, ten of this method's conduction edges were within about 0.8 eV, as often high as low. MgO's was about 3 eV too low, and that of an oxide of Al and Ti 1.5 eV too high. So a change in the barrier for electrons between insulators was no better than predicting none. Where our DFT code holds a lanthanide's 4f shell in the core, it uses pslibrary's PAW files with an added f projector. That projector was set by agreement with VASP, so a repeat in VASP isn't wholly independent.", "caveats": ["The learned potential treated Tm as Lu. DFT has Tm with its 4f shell in the core, so the edges leave out any 4f levels.", "By our own rule, a cell is partly crystallised if its cations' strongest Bragg peak is over half a perfect crystal's. Glassy ones have 0.15 to 0.4 of it, and some lie between.", "The hybrid's gaps of these glasses can miss those of real films by about 2 eV either way. Silica's is 9.9 eV against a measured 8.9 (Afanas'ev and Stesmans, 2000), and MgO's barriers on GaN are 2.3 eV for holes and 0.1 for electrons, against a measured 1.2 and 2.8 (Supardan and colleagues, 2019)."], "quench_ps": 13.8, "partly_crystallised": false, "strongest_bragg_peak_of_the_cations": 0.25, "barriers_ev": {"electrons": -0.376, "holes": 2.061}, "r2scan_gap_at_one_k_point_ev": 1.479, "largest_force_left_ev_angstrom": 0.072, "structure_from_learned_potential": {"lattice_angstrom": [[9.228, 5.328, 0.0], [-9.228, 5.328, 0.0], [0.0, 0.0, 42.907]], "sites_fractional": [["Si", 0.9945, 0.5026, 0.6387], ["Si", 0.159, 0.8334, 0.6381], ["Si", 0.9939, 0.0023, 0.639], ["Si", 0.1624, 0.3401, 0.6383], ["Si", 0.3267, 0.6703, 0.6395], ["Si", 0.3234, 0.1668, 0.6397], ["Si", 0.4955, 0.502, 0.6399], ["Si", 0.6638, 0.8383, 0.6372], ["Si", 0.4913, 0.9995, 0.6388], ["Si", 0.6634, 0.3348, 0.6381], ["Si", 0.8278, 0.6712, 0.6396], ["Si", 0.829, 0.1705, 0.6379], ["C", 0.1609, 0.6679, 0.6238], ["C", 0.3265, 0.0015, 0.6243], ["C", 0.1604, 0.1704, 0.6246], ["C", 0.3312, 0.5047, 0.6246], ["C", 0.4945, 0.8346, 0.6243], ["C", 0.4942, 0.3335, 0.6256], ["C", 0.6615, 0.6681, 0.6244], ["C", 0.8313, 0.0046, 0.6235], ["C", 0.6598, 0.1658, 0.624], ["C", 0.8294, 0.5039, 0.6243], ["C", 0.995, 0.8363, 0.6241], ["C", 0.9957, 0.3372, 0.6236], ["Si", 0.1656, 0.6666, 0.58], ["Si", 0.3322, 0.0004, 0.5802], ["Si", 0.1654, 0.1672, 0.5803], ["Si", 0.3333, 0.5011, 0.5804], ["Si", 0.4987, 0.8333, 0.5801], ["Si", 0.4987, 0.3332, 0.5807], ["Si", 0.6657, 0.6665, 0.5803], ["Si", 0.8336, 0.0011, 0.5798], ["Si", 0.6652, 0.1661, 0.58], ["Si", 0.833, 0.501, 0.5802], ["Si", 0.9992, 0.8338, 0.5801], ["Si", 0.9994, 0.3341, 0.5799], ["C", 0.1667, 0.5, 0.5655], ["C", 0.3333, 0.8333, 0.5655], ["C", 0.1667, 1.0, 0.5655], ["C", 0.3333, 0.3333, 0.5655], ["C", 0.5, 0.6667, 0.5655], ["C", 0.5, 0.1667, 0.5655], ["C", 0.6667, 0.5, 0.5655], ["C", 0.8333, 0.8333, 0.5655], ["C", 0.6667, 1.0, 0.5655], ["C", 0.8333, 0.3333, 0.5655], ["C", 0.0, 0.6667, 0.5655], ["C", 0.0, 0.1667, 0.5655], ["Si", 0.1667, 0.5, 0.5213], ["Si", 0.3333, 0.8333, 0.5213], ["Si", 0.1667, 1.0, 0.5213], ["Si", 0.3333, 0.3333, 0.5213], ["Si", 0.5, 0.6667, 0.5213], ["Si", 0.5, 0.1667, 0.5213], ["Si", 0.6667, 0.5, 0.5213], ["Si", 0.8333, 0.8333, 0.5213], ["Si", 0.6667, 1.0, 0.5213], ["Si", 0.8333, 0.3333, 0.5213], ["Si", 0.0, 0.6667, 0.5213], ["Si", 0.0, 0.1667, 0.5213], ["C", 0.1667, 0.6667, 0.5066], ["C", 0.3333, 0.0, 0.5066], ["C", 0.1667, 0.1667, 0.5066], ["C", 0.3333, 0.5, 0.5066], ["C", 0.5, 0.8333, 0.5066], ["C", 0.5, 0.3333, 0.5066], ["C", 0.6667, 0.6667, 0.5066], ["C", 0.8333, 0.0, 0.5066], ["C", 0.6667, 0.1667, 0.5066], ["C", 0.8333, 0.5, 0.5066], ["C", 0.0, 0.8333, 0.5066], ["C", 0.0, 0.3333, 0.5066], ["Si", 0.1667, 0.6667, 0.4626], ["Si", 0.3333, 0.0, 0.4626], ["Si", 0.1667, 0.1667, 0.4626], ["Si", 0.3333, 0.5, 0.4626], ["Si", 0.5, 0.8333, 0.4626], ["Si", 0.5, 0.3333, 0.4626], ["Si", 0.6667, 0.6667, 0.4626], ["Si", 0.8333, 0.0, 0.4626], ["Si", 0.6667, 0.1667, 0.4626], ["Si", 0.8333, 0.5, 0.4626], ["Si", 0.0, 0.8333, 0.4626], ["Si", 0.0, 0.3333, 0.4626], ["C", 1.0, 0.5, 0.4481], ["C", 0.1667, 0.8333, 0.4481], ["C", 0.0, 0.0, 0.4481], ["C", 0.1667, 0.3333, 0.4481], ["C", 0.3333, 0.6667, 0.4481], ["C", 0.3333, 0.1667, 0.4481], ["C", 0.5, 0.5, 0.4481], ["C", 0.6667, 0.8333, 0.4481], ["C", 0.5, 1.0, 0.4481], ["C", 0.6667, 0.3333, 0.4481], ["C", 0.8333, 0.6667, 0.4481], ["C", 0.8333, 0.1667, 0.4481], ["Si", 1.0, 0.5, 0.404], ["Si", 0.1667, 0.8333, 0.404], ["Si", 0.0, 0.0, 0.404], ["Si", 0.1667, 0.3333, 0.404], ["Si", 0.3333, 0.6667, 0.404], ["Si", 0.3333, 0.1667, 0.404], ["Si", 0.5, 0.5, 0.404], ["Si", 0.6667, 0.8333, 0.404], ["Si", 0.5, 1.0, 0.404], ["Si", 0.6667, 0.3333, 0.404], ["Si", 0.8333, 0.6667, 0.404], ["Si", 0.8333, 0.1667, 0.404], ["C", 0.1667, 0.6667, 0.3893], ["C", 0.3333, 0.0, 0.3893], ["C", 0.1667, 0.1667, 0.3893], ["C", 0.3333, 0.5, 0.3893], ["C", 0.5, 0.8333, 0.3893], ["C", 0.5, 0.3333, 0.3893], ["C", 0.6667, 0.6667, 0.3893], ["C", 0.8333, 0.0, 0.3893], ["C", 0.6667, 0.1667, 0.3893], ["C", 0.8333, 0.5, 0.3893], ["C", 0.0, 0.8333, 0.3893], ["C", 0.0, 0.3333, 0.3893], ["H", 0.1667, 0.6667, 0.3643], ["H", 0.3333, 0.0, 0.3643], ["H", 0.1667, 0.1667, 0.3643], ["H", 0.3333, 0.5, 0.3643], ["H", 0.5, 0.8333, 0.3643], ["H", 0.5, 0.3333, 0.3643], ["H", 0.6667, 0.6667, 0.3643], ["H", 0.8333, 0.0, 0.3643], ["H", 0.6667, 0.1667, 0.3643], ["H", 0.8333, 0.5, 0.3643], ["H", 0.0, 0.8333, 0.3643], ["H", 0.0, 0.3333, 0.3643], ["Si", 0.0042, 0.5013, 1.0], ["Si", 0.1698, 0.8363, 0.9994], ["Si", 0.0033, 0.0008, 0.0004], ["Si", 0.1673, 0.3313, 0.0004], ["Si", 0.337, 0.6673, 0.001], ["Si", 0.3341, 0.1665, 0.0004], ["Si", 0.502, 0.4973, 0.9975], ["Si", 0.6694, 0.8344, 0.9995], ["Si", 0.5026, 0.0016, 0.0011], ["Si", 0.6712, 0.3339, 0.9987], ["Si", 0.8404, 0.6683, 0.9986], ["Si", 0.8374, 0.1699, 0.9997], ["C", 0.1698, 0.6689, 0.0141], ["C", 0.3354, 0.0004, 0.0148], ["C", 0.1684, 0.1669, 0.0155], ["C", 0.3358, 0.4995, 0.014], ["C", 0.5027, 0.8339, 0.0151], ["C", 0.5036, 0.333, 0.0139], ["C", 0.6701, 0.6666, 0.0126], ["C", 0.8355, 0.0013, 0.014], ["C", 0.6697, 0.1676, 0.0144], ["C", 0.8366, 0.5006, 0.0142], ["C", 0.0032, 0.8346, 0.0148], ["C", 0.0027, 0.3351, 0.0151], ["Si", 0.167, 0.667, 0.0585], ["Si", 0.3334, 1.0, 0.0587], ["Si", 0.1669, 0.1667, 0.0589], ["Si", 0.3339, 0.4998, 0.0583], ["Si", 0.5005, 0.8333, 0.0589], ["Si", 0.5009, 0.3335, 0.0581], ["Si", 0.6673, 0.6664, 0.0577], ["Si", 0.8336, 0.0002, 0.0584], ["Si", 0.6673, 0.1671, 0.0585], ["Si", 0.8336, 0.5, 0.0583], ["Si", 0.0005, 0.8335, 0.0586], ["Si", 0.0003, 0.3337, 0.0588], ["C", 0.1667, 0.5, 0.0732], ["C", 0.3333, 0.8333, 0.0732], ["C", 0.1667, 1.0, 0.0732], ["C", 0.3333, 0.3333, 0.0732], ["C", 0.5, 0.6667, 0.0732], ["C", 0.5, 0.1667, 0.0732], ["C", 0.6667, 0.5, 0.0732], ["C", 0.8333, 0.8333, 0.0732], ["C", 0.6667, 1.0, 0.0732], ["C", 0.8333, 0.3333, 0.0732], ["C", 0.0, 0.6667, 0.0732], ["C", 0.0, 0.1667, 0.0732], ["Si", 0.1667, 0.5, 0.1174], ["Si", 0.3333, 0.8333, 0.1174], ["Si", 0.1667, 1.0, 0.1174], ["Si", 0.3333, 0.3333, 0.1174], ["Si", 0.5, 0.6667, 0.1174], ["Si", 0.5, 0.1667, 0.1174], ["Si", 0.6667, 0.5, 0.1174], ["Si", 0.8333, 0.8333, 0.1174], ["Si", 0.6667, 1.0, 0.1174], ["Si", 0.8333, 0.3333, 0.1174], ["Si", 0.0, 0.6667, 0.1174], ["Si", 0.0, 0.1667, 0.1174], ["C", 0.1667, 0.6667, 0.1321], ["C", 0.3333, 0.0, 0.1321], ["C", 0.1667, 0.1667, 0.1321], ["C", 0.3333, 0.5, 0.1321], ["C", 0.5, 0.8333, 0.1321], ["C", 0.5, 0.3333, 0.1321], ["C", 0.6667, 0.6667, 0.1321], ["C", 0.8333, 0.0, 0.1321], ["C", 0.6667, 0.1667, 0.1321], ["C", 0.8333, 0.5, 0.1321], ["C", 0.0, 0.8333, 0.1321], ["C", 0.0, 0.3333, 0.1321], ["Si", 0.1667, 0.6667, 0.1761], ["Si", 0.3333, 0.0, 0.1761], ["Si", 0.1667, 0.1667, 0.1761], ["Si", 0.3333, 0.5, 0.1761], ["Si", 0.5, 0.8333, 0.1761], ["Si", 0.5, 0.3333, 0.1761], ["Si", 0.6667, 0.6667, 0.1761], ["Si", 0.8333, 0.0, 0.1761], ["Si", 0.6667, 0.1667, 0.1761], ["Si", 0.8333, 0.5, 0.1761], ["Si", 0.0, 0.8333, 0.1761], ["Si", 0.0, 0.3333, 0.1761], ["C", 1.0, 0.5, 0.1906], ["C", 0.1667, 0.8333, 0.1906], ["C", 0.0, 0.0, 0.1906], ["C", 0.1667, 0.3333, 0.1906], ["C", 0.3333, 0.6667, 0.1906], ["C", 0.3333, 0.1667, 0.1906], ["C", 0.5, 0.5, 0.1906], ["C", 0.6667, 0.8333, 0.1906], ["C", 0.5, 1.0, 0.1906], ["C", 0.6667, 0.3333, 0.1906], ["C", 0.8333, 0.6667, 0.1906], ["C", 0.8333, 0.1667, 0.1906], ["Si", 1.0, 0.5, 0.2347], ["Si", 0.1667, 0.8333, 0.2347], ["Si", 0.0, 0.0, 0.2347], ["Si", 0.1667, 0.3333, 0.2347], ["Si", 0.3333, 0.6667, 0.2347], ["Si", 0.3333, 0.1667, 0.2347], ["Si", 0.5, 0.5, 0.2347], ["Si", 0.6667, 0.8333, 0.2347], ["Si", 0.5, 1.0, 0.2347], ["Si", 0.6667, 0.3333, 0.2347], ["Si", 0.8333, 0.6667, 0.2347], ["Si", 0.8333, 0.1667, 0.2347], ["C", 0.1667, 0.6667, 0.2494], ["C", 0.3333, 0.0, 0.2494], ["C", 0.1667, 0.1667, 0.2494], ["C", 0.3333, 0.5, 0.2494], ["C", 0.5, 0.8333, 0.2494], ["C", 0.5, 0.3333, 0.2494], ["C", 0.6667, 0.6667, 0.2494], ["C", 0.8333, 0.0, 0.2494], ["C", 0.6667, 0.1667, 0.2494], ["C", 0.8333, 0.5, 0.2494], ["C", 0.0, 0.8333, 0.2494], ["C", 0.0, 0.3333, 0.2494], ["H", 0.1667, 0.6667, 0.2744], ["H", 0.3333, 0.0, 0.2744], ["H", 0.1667, 0.1667, 0.2744], ["H", 0.3333, 0.5, 0.2744], ["H", 0.5, 0.8333, 0.2744], ["H", 0.5, 0.3333, 0.2744], ["H", 0.6667, 0.6667, 0.2744], ["H", 0.8333, 0.0, 0.2744], ["H", 0.6667, 0.1667, 0.2744], ["H", 0.8333, 0.5, 0.2744], ["H", 0.0, 0.8333, 0.2744], ["H", 0.0, 0.3333, 0.2744], ["O", 0.5274, 0.4968, 0.8238], ["O", 0.4927, 0.481, 0.9603], ["O", 0.8841, 0.5115, 0.9123], ["O", 0.8295, 0.1883, 0.6757], ["O", 0.3467, 0.9088, 0.8514], ["O", 0.3065, 0.1131, 0.8098], ["O", 0.3463, 0.6759, 0.9618], ["O", 0.8246, 0.4654, 0.7298], ["O", 0.3886, 0.6444, 0.7879], ["Ti", 0.7947, 0.8783, 0.7075], ["O", 0.992, 0.5015, 0.6779], ["O", 0.5769, 0.2183, 0.8417], ["O", 0.7119, 0.7543, 0.7888], ["O", 0.292, 0.1548, 0.6775], ["Ti", 0.375, 0.9977, 0.812], ["Tm", 0.1827, 0.4906, 0.9301], ["Ti", 0.7203, 0.1959, 0.8182], ["O", 0.0145, 0.5069, 0.9613], ["O", 0.1565, 0.3225, 0.9625], ["O", 0.3577, 0.0913, 0.9081], ["O", 0.1666, 0.8405, 0.961], ["O", 0.2321, 0.3769, 0.8401], ["O", 0.656, 0.8396, 0.9611], ["O", 0.3284, 0.4548, 0.9025], ["O", 0.8523, 0.185, 0.9615], ["Tm", 0.5211, 0.0766, 0.8831], ["O", 0.9544, 0.0336, 0.7797], ["O", 0.812, 0.2025, 0.7764], ["Ti", 0.9917, 0.1995, 0.7557], ["O", 0.1034, 0.3041, 0.7881], ["O", 0.5253, 0.4061, 0.8781], ["O", 0.4623, 0.9816, 0.6768], ["O", 0.7889, 0.0175, 0.7327], ["O", 0.7235, 0.2178, 0.902], ["Ti", 0.8686, 0.462, 0.771], ["O", 0.9931, 0.3486, 0.7275], ["O", 0.3133, 0.5419, 0.7292], ["O", 0.8304, 0.6849, 0.6774], ["Tm", 0.0258, 0.6872, 0.8222], ["Ti", 0.2949, 0.7142, 0.7639], ["O", 0.9943, 0.307, 0.9097], ["Ti", 0.3222, 0.866, 0.7047], ["O", 0.257, 0.9713, 0.7254], ["O", 0.7006, 0.0694, 0.8492], ["O", 0.6391, 0.7217, 0.7254], ["O", 0.0167, 0.8798, 0.8132], ["Ti", 0.873, 0.1579, 0.8756], ["O", 0.1557, 0.154, 0.9156], ["O", 0.008, 0.0068, 0.9623], ["O", 0.4439, 0.8657, 0.7412], ["Ti", 0.9024, 0.8392, 0.7787], ["O", 0.4917, 0.4991, 0.6782], ["O", 0.9866, 0.9963, 0.6779], ["O", 0.8494, 0.0324, 0.9077], ["O", 0.916, 0.3203, 0.8372], ["Ti", 0.1519, 0.0516, 0.7072], ["O", 0.8207, 0.5665, 0.8461], ["Tm", 0.4063, 0.324, 0.925], ["O", 0.6807, 0.8608, 0.6745], ["O", 0.9869, 0.12, 0.854], ["Ti", 0.6431, 0.4271, 0.8425], ["O", 0.3067, 0.6752, 0.6775], ["O", 0.553, 0.0487, 0.7921], ["O", 0.1946, 0.6714, 0.9053], ["O", 0.9482, 0.8621, 0.7316], ["Ti", 0.9889, 0.1404, 0.9347], ["Ti", 0.3124, 0.7348, 0.8719], ["O", 0.507, 0.4762, 0.7563], ["Ti", 0.399, 0.4828, 0.8628], ["O", 0.1609, 0.6057, 0.8439], ["Ti", 0.1544, 0.491, 0.7039], ["Ti", 0.7995, 0.3086, 0.7018], ["Ti", 0.0029, 0.6818, 0.9325], ["Ti", 0.5328, 0.5965, 0.7886], ["O", 0.4812, 0.8687, 0.9023], ["O", 0.8679, 0.6735, 0.961], ["O", 0.5017, 0.9924, 0.9625], ["Tm", 0.9687, 0.6816, 0.712], ["O", 0.6874, 0.3311, 0.9606], ["O", 0.1634, 0.3667, 0.6762], ["O", 0.0551, 0.8407, 0.9089], ["O", 0.915, 0.655, 0.775], ["O", 0.682, 0.3374, 0.6759], ["Ti", 0.5022, 0.8429, 0.9432], ["Ti", 0.0987, 0.4282, 0.8224], ["O", 0.6435, 0.1707, 0.7264], ["O", 0.2511, 0.8219, 0.791], ["Ti", 0.6456, 0.0493, 0.7525], ["O", 0.1251, 0.1722, 0.7312], ["O", 0.1518, 0.8271, 0.6768], ["Tm", 0.1148, 0.1282, 0.817], ["O", 0.4313, 0.6651, 0.8593], ["O", 0.0536, 0.5241, 0.7891], ["Ti", 0.4842, 0.5475, 0.719], ["O", 0.1679, 0.6754, 0.7284], ["Ti", 0.8273, 0.3393, 0.9321], ["O", 0.728, 0.3799, 0.7998], ["O", 0.3224, 0.1565, 0.9628], ["Ti", 0.1886, 0.0073, 0.93]]}, "structure_after_r2scan": {"lattice_angstrom": [[9.228, 5.328, 0.0], [-9.228, 5.328, 0.0], [0.0, 0.0, 42.907]], "sites_fractional": [["Si", 0.9971, 0.5, 0.6385], ["Si", 0.1622, 0.8322, 0.6382], ["Si", 0.9962, 0.9997, 0.6386], ["Si", 0.164, 0.337, 0.6382], ["Si", 0.3286, 0.667, 0.6392], ["Si", 0.3262, 0.1644, 0.6392], ["Si", 0.4971, 0.4992, 0.6397], ["Si", 0.6651, 0.8356, 0.6372], ["Si", 0.4936, 0.9972, 0.6388], ["Si", 0.6641, 0.3316, 0.6382], ["Si", 0.8294, 0.6699, 0.6396], ["Si", 0.8314, 0.1683, 0.638], ["C", 0.163, 0.6663, 0.6239], ["C", 0.329, 0.9996, 0.6241], ["C", 0.1625, 0.1683, 0.6246], ["C", 0.3325, 0.5018, 0.6245], ["C", 0.4962, 0.8324, 0.6243], ["C", 0.4961, 0.3316, 0.6254], ["C", 0.6628, 0.666, 0.6243], ["C", 0.8324, 0.0022, 0.6236], ["C", 0.6619, 0.1639, 0.6241], ["C", 0.8307, 0.5018, 0.6249], ["C", 0.9972, 0.834, 0.624], ["C", 0.9976, 0.3349, 0.6235], ["Si", 0.1658, 0.6664, 0.58], ["Si", 0.3326, 1.0, 0.5801], ["Si", 0.1657, 0.1668, 0.5802], ["Si", 0.3335, 0.5007, 0.5803], ["Si", 0.499, 0.8328, 0.5801], ["Si", 0.4991, 0.3328, 0.5805], ["Si", 0.6658, 0.6661, 0.5802], ["Si", 0.8337, 0.0007, 0.5798], ["Si", 0.6655, 0.1657, 0.5801], ["Si", 0.8332, 0.5007, 0.5804], ["Si", 0.9995, 0.8333, 0.5801], ["Si", 0.9997, 0.3337, 0.5798], ["C", 0.1667, 0.5, 0.5655], ["C", 0.3333, 0.8333, 0.5655], ["C", 0.1667, 1.0, 0.5655], ["C", 0.3333, 0.3333, 0.5655], ["C", 0.5, 0.6667, 0.5655], ["C", 0.5, 0.1667, 0.5655], ["C", 0.6667, 0.5, 0.5655], ["C", 0.8333, 0.8333, 0.5655], ["C", 0.6667, 1.0, 0.5655], ["C", 0.8333, 0.3333, 0.5655], ["C", 0.0, 0.6667, 0.5655], ["C", 0.0, 0.1667, 0.5655], ["Si", 0.1667, 0.5, 0.5213], ["Si", 0.3333, 0.8333, 0.5213], ["Si", 0.1667, 1.0, 0.5213], ["Si", 0.3333, 0.3333, 0.5213], ["Si", 0.5, 0.6667, 0.5213], ["Si", 0.5, 0.1667, 0.5213], ["Si", 0.6667, 0.5, 0.5213], ["Si", 0.8333, 0.8333, 0.5213], ["Si", 0.6667, 1.0, 0.5213], ["Si", 0.8333, 0.3333, 0.5213], ["Si", 0.0, 0.6667, 0.5213], ["Si", 0.0, 0.1667, 0.5213], ["C", 0.1667, 0.6667, 0.5066], ["C", 0.3333, 0.0, 0.5066], ["C", 0.1667, 0.1667, 0.5066], ["C", 0.3333, 0.5, 0.5066], ["C", 0.5, 0.8333, 0.5066], ["C", 0.5, 0.3333, 0.5066], ["C", 0.6667, 0.6667, 0.5066], ["C", 0.8333, 0.0, 0.5066], ["C", 0.6667, 0.1667, 0.5066], ["C", 0.8333, 0.5, 0.5066], ["C", 0.0, 0.8333, 0.5066], ["C", 0.0, 0.3333, 0.5066], ["Si", 0.1667, 0.6667, 0.4626], ["Si", 0.3333, 0.0, 0.4626], ["Si", 0.1667, 0.1667, 0.4626], ["Si", 0.3333, 0.5, 0.4626], ["Si", 0.5, 0.8333, 0.4626], ["Si", 0.5, 0.3333, 0.4626], ["Si", 0.6667, 0.6667, 0.4626], ["Si", 0.8333, 0.0, 0.4626], ["Si", 0.6667, 0.1667, 0.4626], ["Si", 0.8333, 0.5, 0.4626], ["Si", 0.0, 0.8333, 0.4626], ["Si", 0.0, 0.3333, 0.4626], ["C", 1.0, 0.5, 0.4481], ["C", 0.1667, 0.8333, 0.4481], ["C", 0.0, 0.0, 0.4481], ["C", 0.1667, 0.3333, 0.4481], ["C", 0.3333, 0.6667, 0.4481], ["C", 0.3333, 0.1667, 0.4481], ["C", 0.5, 0.5, 0.4481], ["C", 0.6667, 0.8333, 0.4481], ["C", 0.5, 1.0, 0.4481], ["C", 0.6667, 0.3333, 0.4481], ["C", 0.8333, 0.6667, 0.4481], ["C", 0.8333, 0.1667, 0.4481], ["Si", 1.0, 0.5, 0.404], ["Si", 0.1667, 0.8333, 0.404], ["Si", 0.0, 0.0, 0.404], ["Si", 0.1667, 0.3333, 0.404], ["Si", 0.3333, 0.6667, 0.404], ["Si", 0.3333, 0.1667, 0.404], ["Si", 0.5, 0.5, 0.404], ["Si", 0.6667, 0.8333, 0.404], ["Si", 0.5, 1.0, 0.404], ["Si", 0.6667, 0.3333, 0.404], ["Si", 0.8333, 0.6667, 0.404], ["Si", 0.8333, 0.1667, 0.404], ["C", 0.1667, 0.6667, 0.3893], ["C", 0.3333, 0.0, 0.3893], ["C", 0.1667, 0.1667, 0.3893], ["C", 0.3333, 0.5, 0.3893], ["C", 0.5, 0.8333, 0.3893], ["C", 0.5, 0.3333, 0.3893], ["C", 0.6667, 0.6667, 0.3893], ["C", 0.8333, 0.0, 0.3893], ["C", 0.6667, 0.1667, 0.3893], ["C", 0.8333, 0.5, 0.3893], ["C", 0.0, 0.8333, 0.3893], ["C", 0.0, 0.3333, 0.3893], ["H", 0.1667, 0.6667, 0.3643], ["H", 0.3333, 0.0, 0.3643], ["H", 0.1667, 0.1667, 0.3643], ["H", 0.3333, 0.5, 0.3643], ["H", 0.5, 0.8333, 0.3643], ["H", 0.5, 0.3333, 0.3643], ["H", 0.6667, 0.6667, 0.3643], ["H", 0.8333, 0.0, 0.3643], ["H", 0.6667, 0.1667, 0.3643], ["H", 0.8333, 0.5, 0.3643], ["H", 0.0, 0.8333, 0.3643], ["H", 0.0, 0.3333, 0.3643], ["Si", 0.006, 0.5007, 0.0002], ["Si", 0.1695, 0.834, 0.0001], ["Si", 0.0029, 0.9992, 0.001], ["Si", 0.1682, 0.3301, 0.0006], ["Si", 0.3376, 0.6662, 0.0009], ["Si", 0.3345, 0.1638, 0.0008], ["Si", 0.5014, 0.496, 0.9981], ["Si", 0.6687, 0.8334, 0.9997], ["Si", 0.502, 0.9992, 0.001], ["Si", 0.6719, 0.3328, 0.9986], ["Si", 0.8384, 0.6669, 0.9994], ["Si", 0.8385, 0.169, 0.9997], ["C", 0.1708, 0.6677, 0.0143], ["C", 0.3356, 0.9984, 0.015], ["C", 0.1691, 0.1656, 0.0155], ["C", 0.3358, 0.4987, 0.0142], ["C", 0.5026, 0.8328, 0.0153], ["C", 0.5039, 0.3315, 0.0138], ["C", 0.6693, 0.6657, 0.0128], ["C", 0.8352, 0.0002, 0.0141], ["C", 0.6699, 0.1661, 0.0139], ["C", 0.8372, 0.4997, 0.014], ["C", 0.0027, 0.8329, 0.0149], ["C", 0.0032, 0.3339, 0.0151], ["Si", 0.1672, 0.6668, 0.0586], ["Si", 0.3335, 0.9995, 0.0588], ["Si", 0.167, 0.1666, 0.0589], ["Si", 0.3337, 0.4996, 0.0584], ["Si", 0.5004, 0.8331, 0.0589], ["Si", 0.501, 0.3331, 0.0581], ["Si", 0.667, 0.6663, 0.0578], ["Si", 0.8333, 0.0, 0.0584], ["Si", 0.6672, 0.1667, 0.0583], ["Si", 0.8337, 0.4997, 0.0582], ["Si", 0.0003, 0.8332, 0.0587], ["Si", 0.0003, 0.3335, 0.0587], ["C", 0.1667, 0.5, 0.0732], ["C", 0.3333, 0.8333, 0.0732], ["C", 0.1667, 1.0, 0.0732], ["C", 0.3333, 0.3333, 0.0732], ["C", 0.5, 0.6667, 0.0732], ["C", 0.5, 0.1667, 0.0732], ["C", 0.6667, 0.5, 0.0732], ["C", 0.8333, 0.8333, 0.0732], ["C", 0.6667, 1.0, 0.0732], ["C", 0.8333, 0.3333, 0.0732], ["C", 0.0, 0.6667, 0.0732], ["C", 0.0, 0.1667, 0.0732], ["Si", 0.1667, 0.5, 0.1174], ["Si", 0.3333, 0.8333, 0.1174], ["Si", 0.1667, 1.0, 0.1174], ["Si", 0.3333, 0.3333, 0.1174], ["Si", 0.5, 0.6667, 0.1174], ["Si", 0.5, 0.1667, 0.1174], ["Si", 0.6667, 0.5, 0.1174], ["Si", 0.8333, 0.8333, 0.1174], ["Si", 0.6667, 1.0, 0.1174], ["Si", 0.8333, 0.3333, 0.1174], ["Si", 0.0, 0.6667, 0.1174], ["Si", 0.0, 0.1667, 0.1174], ["C", 0.1667, 0.6667, 0.1321], ["C", 0.3333, 0.0, 0.1321], ["C", 0.1667, 0.1667, 0.1321], ["C", 0.3333, 0.5, 0.1321], ["C", 0.5, 0.8333, 0.1321], ["C", 0.5, 0.3333, 0.1321], ["C", 0.6667, 0.6667, 0.1321], ["C", 0.8333, 0.0, 0.1321], ["C", 0.6667, 0.1667, 0.1321], ["C", 0.8333, 0.5, 0.1321], ["C", 0.0, 0.8333, 0.1321], ["C", 0.0, 0.3333, 0.1321], ["Si", 0.1667, 0.6667, 0.1761], ["Si", 0.3333, 0.0, 0.1761], ["Si", 0.1667, 0.1667, 0.1761], ["Si", 0.3333, 0.5, 0.1761], ["Si", 0.5, 0.8333, 0.1761], ["Si", 0.5, 0.3333, 0.1761], ["Si", 0.6667, 0.6667, 0.1761], ["Si", 0.8333, 0.0, 0.1761], ["Si", 0.6667, 0.1667, 0.1761], ["Si", 0.8333, 0.5, 0.1761], ["Si", 0.0, 0.8333, 0.1761], ["Si", 0.0, 0.3333, 0.1761], ["C", 1.0, 0.5, 0.1906], ["C", 0.1667, 0.8333, 0.1906], ["C", 0.0, 0.0, 0.1906], ["C", 0.1667, 0.3333, 0.1906], ["C", 0.3333, 0.6667, 0.1906], ["C", 0.3333, 0.1667, 0.1906], ["C", 0.5, 0.5, 0.1906], ["C", 0.6667, 0.8333, 0.1906], ["C", 0.5, 1.0, 0.1906], ["C", 0.6667, 0.3333, 0.1906], ["C", 0.8333, 0.6667, 0.1906], ["C", 0.8333, 0.1667, 0.1906], ["Si", 1.0, 0.5, 0.2347], ["Si", 0.1667, 0.8333, 0.2347], ["Si", 0.0, 0.0, 0.2347], ["Si", 0.1667, 0.3333, 0.2347], ["Si", 0.3333, 0.6667, 0.2347], ["Si", 0.3333, 0.1667, 0.2347], ["Si", 0.5, 0.5, 0.2347], ["Si", 0.6667, 0.8333, 0.2347], ["Si", 0.5, 1.0, 0.2347], ["Si", 0.6667, 0.3333, 0.2347], ["Si", 0.8333, 0.6667, 0.2347], ["Si", 0.8333, 0.1667, 0.2347], ["C", 0.1667, 0.6667, 0.2494], ["C", 0.3333, 0.0, 0.2494], ["C", 0.1667, 0.1667, 0.2494], ["C", 0.3333, 0.5, 0.2494], ["C", 0.5, 0.8333, 0.2494], ["C", 0.5, 0.3333, 0.2494], ["C", 0.6667, 0.6667, 0.2494], ["C", 0.8333, 0.0, 0.2494], ["C", 0.6667, 0.1667, 0.2494], ["C", 0.8333, 0.5, 0.2494], ["C", 0.0, 0.8333, 0.2494], ["C", 0.0, 0.3333, 0.2494], ["H", 0.1667, 0.6667, 0.2744], ["H", 0.3333, 0.0, 0.2744], ["H", 0.1667, 0.1667, 0.2744], ["H", 0.3333, 0.5, 0.2744], ["H", 0.5, 0.8333, 0.2744], ["H", 0.5, 0.3333, 0.2744], ["H", 0.6667, 0.6667, 0.2744], ["H", 0.8333, 0.0, 0.2744], ["H", 0.6667, 0.1667, 0.2744], ["H", 0.8333, 0.5, 0.2744], ["H", 0.0, 0.8333, 0.2744], ["H", 0.0, 0.3333, 0.2744], ["O", 0.551, 0.4843, 0.8244], ["O", 0.4925, 0.4803, 0.9609], ["O", 0.8977, 0.5112, 0.9126], ["O", 0.8362, 0.1856, 0.6759], ["O", 0.3789, 0.9066, 0.8485], ["O", 0.331, 0.1051, 0.8109], ["O", 0.3481, 0.6737, 0.9617], ["O", 0.8326, 0.4626, 0.7274], ["O", 0.4283, 0.6442, 0.7866], ["Ti", 0.8032, 0.8599, 0.7052], ["O", 0.9972, 0.4969, 0.6778], ["O", 0.6233, 0.241, 0.8398], ["O", 0.7454, 0.7278, 0.7867], ["O", 0.2989, 0.1494, 0.6771], ["Ti", 0.3908, 0.9816, 0.8086], ["Tm", 0.1909, 0.4886, 0.9294], ["Ti", 0.7538, 0.1942, 0.8159], ["O", 0.0197, 0.5072, 0.9613], ["O", 0.1601, 0.3213, 0.9625], ["O", 0.3693, 0.0861, 0.9072], ["O", 0.1648, 0.8341, 0.9615], ["O", 0.2588, 0.3644, 0.8394], ["O", 0.6544, 0.8387, 0.9612], ["O", 0.3362, 0.4439, 0.9023], ["O", 0.856, 0.1849, 0.9613], ["Tm", 0.5378, 0.0803, 0.8805], ["O", 0.9859, 0.0166, 0.778], ["O", 0.8266, 0.1463, 0.7786], ["Ti", 0.0061, 0.1775, 0.7561], ["O", 0.1226, 0.2852, 0.7877], ["O", 0.5495, 0.4099, 0.8816], ["O", 0.4693, 0.978, 0.6769], ["O", 0.8025, 0.9986, 0.7312], ["O", 0.7314, 0.2177, 0.9029], ["Ti", 0.9318, 0.4609, 0.7628], ["O", 0.9997, 0.3524, 0.732], ["O", 0.3207, 0.5338, 0.7303], ["O", 0.8326, 0.686, 0.6776], ["Tm", 0.0483, 0.6656, 0.8187], ["Ti", 0.3086, 0.6869, 0.7636], ["O", 0.0061, 0.3029, 0.909], ["Ti", 0.336, 0.861, 0.7057], ["O", 0.2711, 0.9672, 0.7258], ["O", 0.7255, 0.0737, 0.8491], ["O", 0.6475, 0.7044, 0.7256], ["O", 0.0437, 0.862, 0.812], ["Ti", 0.8972, 0.1528, 0.8747], ["O", 0.1655, 0.1491, 0.9166], ["O", 0.0052, 0.0034, 0.9629], ["O", 0.4576, 0.8544, 0.7399], ["Ti", 0.9352, 0.8219, 0.7763], ["O", 0.4931, 0.4924, 0.678], ["O", 0.9911, 0.9905, 0.6774], ["O", 0.8607, 0.0289, 0.9078], ["O", 0.9532, 0.3153, 0.8359], ["Ti", 0.1608, 0.0392, 0.7059], ["O", 0.8485, 0.562, 0.8444], ["Tm", 0.4174, 0.3195, 0.9268], ["O", 0.6816, 0.8511, 0.6748], ["O", 0.0068, 0.1035, 0.8547], ["Ti", 0.6677, 0.4301, 0.847], ["O", 0.3105, 0.6673, 0.6775], ["O", 0.5746, 0.0491, 0.7917], ["O", 0.2318, 0.6747, 0.9026], ["O", 0.9665, 0.8563, 0.7293], ["Ti", 0.9976, 0.1382, 0.9354], ["Ti", 0.3471, 0.7342, 0.87], ["O", 0.5142, 0.4553, 0.7556], ["Ti", 0.4199, 0.4756, 0.8642], ["O", 0.1942, 0.5999, 0.8419], ["Ti", 0.1646, 0.4898, 0.7035], ["Ti", 0.7979, 0.3022, 0.7012], ["Ti", 0.9961, 0.6795, 0.9348], ["Ti", 0.5607, 0.5802, 0.7879], ["O", 0.5075, 0.8784, 0.9007], ["O", 0.8591, 0.6703, 0.9613], ["O", 0.4981, 0.986, 0.9623], ["Tm", 0.9815, 0.6763, 0.7101], ["O", 0.6891, 0.3312, 0.9603], ["O", 0.1655, 0.3613, 0.6763], ["O", 0.0609, 0.8361, 0.9095], ["O", 0.9665, 0.6563, 0.7693], ["O", 0.6767, 0.3272, 0.6763], ["Ti", 0.5038, 0.8413, 0.9422], ["Ti", 0.1352, 0.4208, 0.8211], ["O", 0.667, 0.1634, 0.7291], ["O", 0.2719, 0.8076, 0.7889], ["Ti", 0.6593, 0.0266, 0.7521], ["O", 0.1376, 0.1656, 0.729], ["O", 0.158, 0.8278, 0.677], ["Tm", 0.1335, 0.1094, 0.8171], ["O", 0.4668, 0.6604, 0.8599], ["O", 0.1157, 0.5284, 0.7852], ["Ti", 0.4914, 0.5339, 0.7192], ["O", 0.1786, 0.6665, 0.7273], ["Ti", 0.8321, 0.3353, 0.9331], ["O", 0.8101, 0.3797, 0.7934], ["O", 0.3264, 0.1499, 0.963], ["Ti", 0.2005, 0.0032, 0.9294]]}, "definitions": "The barrier for holes is the channel's valence edge less the insulator's, and that for electrons is the insulator's conduction edge less the channel's. By our own rule, the glass's valence edge passes over one filled level for every 20 anions, which in oxides usually puts it 0.2 to 0.7 eV under the highest, and with nitrogen can put it further. Its conduction edge passes over up to as many empty levels that are spread over fewer than ten atoms.", "run_times": ["r²SCAN and HSE06 on the channel's crystal in our DFT code (8 atoms): 8 s on 16 vCPUs (Intel Xeon).", "melt, quench and vibrations of the glass with PET-MAD, 6 runs (116 atoms): 1,499 to 2,337 s each on 4 vCPUs (AMD EPYC, Intel Xeon).", "r²SCAN relaxation of the glass in our DFT code, 6 runs (116 atoms): 326 to 1,073 s each on 16 vCPUs (AMD EPYC, Intel Xeon).", "levels of the glass in our DFT code, once with HSE06 and twice with dielectric-dependent PBE0, 6 runs (116 atoms): 380 to 905 s each on 16 vCPUs (AMD EPYC, Intel Xeon).", "melt and quench of the insulator on the channel with PET-MAD, 10 runs (267 atoms): 1,187 to 3,326 s each on 16 vCPUs (AMD EPYC, Intel Xeon).", "r²SCAN relaxation of the stack in our DFT code, 10 runs (363 atoms): 190 to 526 s each on 16 vCPUs (AMD EPYC, Intel Xeon)."]}